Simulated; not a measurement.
{"material": "amorphous Nb₂Ti₂O₉ on GaN", "family": "amorphous insulators on GaN and silicon carbide", "design": {"channel": "GaN", "host": "Ti", "guest": "Nb", "share": 0.5, "nitrogen": 0}, "what": "one cell of amorphous Nb₂Ti₂O₉", "formula": "Nb16Ti16O72", "method": "Quenched from the melt with the learned potential PET-MAD, which also gave the vibrations, and relaxed with its cell in r²SCAN (our DFT code). The gap with vibrations is from one snapshot, so its difference from the gap at rest is noisy. A gap is at Γ. It passes over one filled level for every 20 anions, and up to as many empty ones that are spread over fewer than ten atoms. The optical permittivity is from r²SCAN in VASP.", "check_against_measurements": {"summary": "Barriers for holes were compared with 18 photoemission values from three groups, mostly of simple oxides on GaN. A change of insulator within one group's values was 0.63 eV off, against 1.03 eV for predicting no change, but among the metal oxides alone it was hardly better than predicting no change. Barriers for electrons failed the same check (1.6 eV off, no better than no change), and oxynitrides, the interface's own dipole and the other properties are unchecked.", "properties": {"barrier for holes": {"bar": "missed, with an error in a change of 0.63 eV, where 0.5 was allowed and predicting no change gives 1.03", "least_change_taken_as_resolved": "0.65 eV"}}, "failed": {"barrier for electrons": "an error in a change of 1.63 eV, against a bar of 0.50 and 1.60 for predicting no change"}}, "known_limit": "Against 12 measured cases on GaN and SiC, ten of this method's conduction edges were within about 0.8 eV, as often high as low. MgO's was about 3 eV too low, and that of an oxide of Al and Ti 1.5 eV too high. So a change in the barrier for electrons between insulators was no better than predicting none.", "caveats": ["By our own rule, a cell is partly crystallised if its cations' strongest Bragg peak is over half a perfect crystal's. Glassy ones have 0.15 to 0.4 of it, and some lie between.", "The hybrid's gaps of these glasses can miss those of real films by about 2 eV either way. Silica's is 9.9 eV against a measured 8.9 (Afanas'ev and Stesmans, 2000), and MgO's barriers on GaN are 2.3 eV for holes and 0.1 for electrons, against a measured 1.2 and 2.8 (Supardan and colleagues, 2019)."], "quench_ps": 14.4, "partly_crystallised": false, "density_g_cm3": 3.253, "optical_permittivity_zz": 3.942, "gap_ev": {"r2scan": 3.604, "hse06": 4.688, "dielectric_dependent_pbe0": 5.486, "dielectric_dependent_pbe0_with_vibrations": 5.131}, "cations": {"Nb": {"anions_around": 5.0, "median_bond_angstrom": 1.91}, "Ti": {"anions_around": 4.875, "median_bond_angstrom": 1.888}}, "largest_force_left_ev_angstrom": 0.052, "structure_from_learned_potential": {"lattice_angstrom": [[12.067, 0.0, 0.0], [0.0, 12.067, 0.0], [0.0, 0.0, 12.067]], "sites_fractional": [["O", 0.0651, 0.551, 0.7359], ["O", 0.7973, 0.6031, 0.3912], ["O", 0.1089, 0.3821, 0.4504], ["O", 0.905, 0.5921, 0.177], ["O", 0.2103, 0.9514, 0.2313], ["O", 0.4535, 0.758, 0.8379], ["O", 0.4162, 0.6821, 0.5979], ["O", 0.3468, 0.5269, 0.357], ["Ti", 0.5942, 0.7679, 0.8855], ["O", 0.9015, 0.7999, 0.2486], ["Ti", 0.2817, 0.5012, 0.0157], ["O", 0.5165, 0.7528, 0.0332], ["O", 0.0778, 0.8278, 0.0655], ["Ti", 0.1341, 0.0927, 0.173], ["Ti", 0.2638, 0.6964, 0.602], ["O", 0.6382, 0.3001, 0.6588], ["Nb", 0.3507, 0.0495, 0.5984], ["O", 0.4179, 0.5748, 0.9967], ["O", 0.6363, 0.5691, 0.5423], ["O", 0.2073, 0.564, 0.5635], ["Nb", 0.6689, 0.298, 0.5089], ["Nb", 0.592, 0.0206, 0.545], ["Ti", 0.6718, 0.9461, 0.2909], ["O", 0.311, 0.7565, 0.1199], ["O", 0.2864, 0.8671, 0.9435], ["O", 0.7861, 0.3927, 0.4976], ["Nb", 0.2075, 0.8842, 0.3911], ["O", 0.6966, 0.9067, 0.5568], ["O", 0.847, 0.7598, 0.9945], ["O", 0.4295, 0.3382, 0.2454], ["Nb", 0.1514, 0.239, 0.4486], ["O", 0.1709, 0.4193, 0.9367], ["O", 0.5712, 0.9964, 0.3883], ["O", 0.2875, 0.0014, 0.455], ["O", 0.3552, 0.3573, 0.0218], ["O", 0.563, 0.3505, 0.41], ["Nb", 0.5948, 0.0399, 0.0081], ["O", 0.4465, 0.0285, 0.9578], ["O", 0.8331, 0.7045, 0.5935], ["Nb", 0.5074, 0.5583, 0.6184], ["O", 0.8433, 0.17, 0.7531], ["O", 0.6656, 0.3392, 0.8604], ["O", 0.1218, 0.2209, 0.0858], ["Ti", 0.2175, 0.8749, 0.0896], ["Ti", 0.3741, 0.7291, 0.9647], ["Nb", 0.1091, 0.6508, 0.8369], ["Nb", 0.1601, 0.2648, 0.9417], ["O", 0.6408, 0.6207, 0.9275], ["O", 0.4784, 0.626, 0.2106], ["O", 0.0291, 0.1924, 0.5419], ["Ti", 0.0954, 0.4685, 0.5943], ["O", 0.6707, 0.764, 0.7517], ["Ti", 0.0964, 0.192, 0.6765], ["Ti", 0.9278, 0.0399, 0.79], ["O", 0.2737, 0.7546, 0.3322], ["O", 0.0004, 0.0301, 0.1802], ["O", 0.2532, 0.5411, 0.1548], ["O", 0.3185, 0.015, 0.7486], ["O", 0.4648, 0.9365, 0.5859], ["O", 0.8106, 0.9937, 0.3282], ["O", 0.5449, 0.5182, 0.7615], ["O", 0.2258, 0.1649, 0.5949], ["Ti", 0.9693, 0.8456, 0.9622], ["Nb", 0.8104, 0.5545, 0.5497], ["O", 0.0539, 0.0469, 0.7182], ["O", 0.7058, 0.6335, 0.1395], ["O", 0.639, 0.9941, 0.1507], ["O", 0.0531, 0.9168, 0.3889], ["O", 0.9565, 0.5175, 0.5501], ["Nb", 0.6955, 0.1967, 0.7761], ["O", 0.7735, 0.5113, 0.7115], ["O", 0.3081, 0.2824, 0.4312], ["O", 0.1998, 0.8121, 0.5306], ["O", 0.8545, 0.9245, 0.731], ["O", 0.0557, 0.221, 0.8409], ["O", 0.4316, 0.4424, 0.5539], ["O", 0.2352, 0.6334, 0.9367], ["Ti", 0.3096, 0.023, 0.9039], ["O", 0.6351, 0.9101, 0.933], ["O", 0.6297, 0.0803, 0.7013], ["Nb", 0.872, 0.6066, 0.0284], ["O", 0.22, 0.7156, 0.7404], ["Ti", 0.7689, 0.8235, 0.6603], ["O", 0.139, 0.1678, 0.3112], ["O", 0.4641, 0.1435, 0.5681], ["O", 0.01, 0.6035, 0.9645], ["O", 0.9437, 0.9895, 0.9326], ["O", 0.6929, 0.149, 0.4906], ["Ti", 0.943, 0.9377, 0.2877], ["Nb", 0.6899, 0.4886, 0.8375], ["Ti", 0.5592, 0.6077, 0.0833], ["Nb", 0.4831, 0.3285, 0.102], ["O", 0.8075, 0.4894, 0.9505], ["Nb", 0.4067, 0.3925, 0.3973], ["O", 0.5779, 0.4465, 0.0789], ["O", 0.6871, 0.1286, 0.9202], ["O", 0.1225, 0.3457, 0.6727], ["O", 0.6837, 0.7966, 0.2958], ["O", 0.541, 0.1903, 0.076], ["Nb", 0.7928, 0.684, 0.2632], ["O", 0.0252, 0.7849, 0.8369], ["Ti", 0.3328, 0.6402, 0.2423], ["O", 0.2765, 0.1774, 0.8917], ["O", 0.2124, 0.0294, 0.0415]]}, "structure_after_r2scan": {"lattice_angstrom": [[12.598, -0.056, -0.223], [-0.056, 11.598, -0.097], [-0.223, -0.097, 11.9]], "sites_fractional": [["O", 0.0996, 0.517, 0.7244], ["O", 0.8065, 0.6041, 0.3987], ["O", 0.0791, 0.4235, 0.398], ["O", 0.9011, 0.609, 0.17], ["O", 0.1908, 0.9374, 0.2256], ["O", 0.4565, 0.7498, 0.8449], ["O", 0.4154, 0.6727, 0.5891], ["O", 0.3538, 0.5181, 0.366], ["Ti", 0.5886, 0.7638, 0.9058], ["O", 0.9048, 0.8174, 0.2565], ["Ti", 0.2939, 0.4815, 0.0155], ["O", 0.5095, 0.7597, 0.0479], ["O", 0.0811, 0.8297, 0.0236], ["Ti", 0.125, 0.0991, 0.1476], ["Ti", 0.2729, 0.707, 0.589], ["O", 0.6314, 0.3203, 0.6752], ["Nb", 0.3376, 0.0166, 0.5958], ["O", 0.4227, 0.568, 0.0127], ["O", 0.6334, 0.5546, 0.5415], ["O", 0.1868, 0.591, 0.5321], ["Nb", 0.6575, 0.3091, 0.5222], ["Nb", 0.5737, 0.017, 0.5653], ["Ti", 0.6916, 0.9612, 0.3134], ["O", 0.3001, 0.7471, 0.1237], ["O", 0.291, 0.8592, 0.943], ["O", 0.7821, 0.3906, 0.5059], ["Nb", 0.209, 0.895, 0.3826], ["O", 0.683, 0.9156, 0.6169], ["O", 0.8772, 0.7709, 0.9717], ["O", 0.3984, 0.3071, 0.2611], ["Nb", 0.1358, 0.2791, 0.3975], ["O", 0.1856, 0.3952, 0.9249], ["O", 0.5847, 0.9922, 0.4083], ["O", 0.2921, 0.0202, 0.4277], ["O", 0.3768, 0.3443, 0.021], ["O", 0.5505, 0.3421, 0.4123], ["Nb", 0.5946, 0.0426, 0.0271], ["O", 0.4491, 0.0349, 0.9742], ["O", 0.8168, 0.7167, 0.6057], ["Nb", 0.5101, 0.5531, 0.6187], ["O", 0.8191, 0.1743, 0.771], ["O", 0.6656, 0.3615, 0.8843], ["O", 0.083, 0.201, 0.0342], ["Ti", 0.2107, 0.8683, 0.0795], ["Ti", 0.3787, 0.7216, 0.9702], ["Nb", 0.1309, 0.6314, 0.8235], ["Nb", 0.1374, 0.2464, 0.8994], ["O", 0.6309, 0.614, 0.9617], ["O", 0.468, 0.6457, 0.2331], ["O", 0.0497, 0.1657, 0.4548], ["Ti", 0.0873, 0.4809, 0.5576], ["O", 0.6869, 0.7342, 0.7901], ["Ti", 0.0816, 0.1697, 0.6143], ["Ti", 0.9306, 0.0655, 0.77], ["O", 0.2677, 0.7466, 0.3486], ["O", 0.0011, 0.0382, 0.1895], ["O", 0.2633, 0.5197, 0.1553], ["O", 0.34, 0.9932, 0.7569], ["O", 0.4612, 0.913, 0.5839], ["O", 0.8254, 0.0171, 0.3489], ["O", 0.5513, 0.5352, 0.7666], ["O", 0.2057, 0.1044, 0.6222], ["Ti", 0.9846, 0.8592, 0.9025], ["Nb", 0.8051, 0.5559, 0.5609], ["O", 0.9783, 0.0538, 0.6343], ["O", 0.6881, 0.6468, 0.1754], ["O", 0.653, 0.9894, 0.165], ["O", 0.0638, 0.9159, 0.405], ["O", 0.9498, 0.5285, 0.5636], ["Nb", 0.6799, 0.2093, 0.7946], ["O", 0.7709, 0.5173, 0.7155], ["O", 0.2803, 0.2883, 0.4477], ["O", 0.2458, 0.8576, 0.5508], ["O", 0.8652, 0.9154, 0.7835], ["O", 0.0427, 0.2124, 0.7728], ["O", 0.4325, 0.4246, 0.5708], ["O", 0.2536, 0.6157, 0.9268], ["Ti", 0.3204, 0.0152, 0.9058], ["O", 0.6319, 0.9118, 0.9399], ["O", 0.6013, 0.0955, 0.7251], ["Nb", 0.9152, 0.6237, 0.0167], ["O", 0.2349, 0.7042, 0.7303], ["Ti", 0.7656, 0.8222, 0.7012], ["O", 0.1587, 0.209, 0.254], ["O", 0.4437, 0.125, 0.5729], ["O", 0.0442, 0.5874, 0.9575], ["O", 0.019, 0.0119, 0.8855], ["O", 0.6771, 0.1555, 0.5191], ["Ti", 0.9503, 0.9548, 0.3068], ["Nb", 0.6904, 0.511, 0.8481], ["Ti", 0.554, 0.61, 0.1145], ["Nb", 0.4777, 0.3193, 0.1337], ["O", 0.823, 0.5234, 0.9417], ["Nb", 0.3983, 0.3787, 0.4105], ["O", 0.5648, 0.4481, 0.1386], ["O", 0.6748, 0.1425, 0.9433], ["O", 0.1192, 0.3275, 0.5843], ["O", 0.7097, 0.811, 0.3296], ["O", 0.5492, 0.1851, 0.1149], ["Nb", 0.8003, 0.6912, 0.2728], ["O", 0.0404, 0.7619, 0.8008], ["Ti", 0.3281, 0.6395, 0.2476], ["O", 0.2552, 0.1626, 0.878], ["O", 0.2241, 0.0289, 0.046]]}, "run_times": ["r²SCAN and HSE06 on the channel's crystal in our DFT code (4 atoms): 11 s on 16 vCPUs (Intel Xeon).", "melt, quench and vibrations of the glass with PET-MAD, 6 runs (104 atoms): 1,582 to 1,771 s each on 4 vCPUs (AMD EPYC).", "r²SCAN relaxation of the glass in our DFT code, 6 runs (104 atoms): 267 to 966 s each on 16 vCPUs (AMD EPYC, Intel Xeon).", "levels of the glass in our DFT code, once with HSE06 and twice with dielectric-dependent PBE0, 6 runs (104 atoms): 393 to 732 s each on 16 vCPUs (AMD EPYC, Intel Xeon).", "melt and quench of the insulator on the channel with PET-MAD, 10 runs (281 atoms): 869 to 2,009 s each on 16 vCPUs (AMD EPYC, Intel Xeon).", "r²SCAN relaxation of the stack in our DFT code, 10 runs (371 atoms): 467 to 696 s each on 16 vCPUs (AMD EPYC, Intel Xeon)."]}